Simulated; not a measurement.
{"formula": "RbGd2CuSeS3", "space_group": "Cmcm", "property": "Bader charges", "method": {"name": "r²SCAN, with Bader's analysis of the density", "program": "our DFT code", "known_error": "In our tests on over 100 crystals, our DFT code's and VASP's mean charges of an element differed by 0.01 e in the median, and by about 0.3 e at most, in perchlorates, where our DFT code's match a calculation with all the electrons."}, "notes": ["Sites are numbered by element in the order of the structure's list, and are given only where an element's atoms differ by 0.05 e or more.", "A Bader charge is not an oxidation state: in a salt it's usually smaller, and in an alloy it also counts how the atoms share the space.", "Our own script averages the atoms' charges, and gives any maximum of the density on a bond between two like atoms of a non-metal or metalloid to those atoms.", "The remaining notes are on the crystal's structure and ground state.", "r²SCAN can choose the wrong magnetic order, or give one to a crystal that really has none."], "values": {"mean_charges_e": {"Rb": 0.81, "Gd": 1.91, "Cu": 0.41, "Se": -1.1, "S": -1.31}, "charges_of_unlike_sites_e": {"S1": -1.38, "S2": -1.28}, "mean_basin_volumes_Å3": {"Rb": 25.6, "Gd": 17.1, "Cu": 14.0, "Se": 31.6, "S": 30.7}}, "structure": {"cell": {"a": 4.051, "b": 13.959, "c": 13.97}, "sites": [["Rb", "4c", 0, 0.1156, 0.25], ["Gd", "8f", 0, 0.366, 0.0576], ["Cu", "4c", 0, 0.8321, 0.25], ["Se", "4c", 0, 0.4308, 0.25], ["S", "4a", 0, 0, 0], ["S", "8f", 0, 0.257, 0.6091]], "relaxed_in": "r²SCAN", "starting_structure": "a calculated one from the Open Quantum Materials Database"}, "ground_state": {"method": "r²SCAN", "program": "our DFT code", "energy_above_hull_meV_per_atom": 5, "magnetic_order": "antiferromagnetic"}, "notes_on_the_results": {"notes": ["The remaining notes are on the crystal's structure and ground state.", "At its size, the gap in r²SCAN is typically 20 to 40% too narrow, by our tests, and can be under half the real one."]}, "run_times": {"this_property": ["Our DFT code, r²SCAN single point with Bader charges (16 atoms, 96 k-points, spin-polarised): 1.8 min on 16 vCPUs (Intel Xeon)."]}}